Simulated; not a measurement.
{"formula": "Ca3TeO6", "space_group": "P2_1/c", "property": "vacancy", "of": {"defect": "O vacancy", "site": ["O", "4e", 0.1689, 0.1784, 0.4505], "charge": 0}, "method": {"name": "r²SCAN supercell, relaxed in a fixed cell", "program": "dft", "known_error": "In 25 pure metals the vacancy's energy was 0.3 eV from the measured one on average and up to 1.1 eV off, and O's in twelve oxides 0.8 eV and up to 1.9; no alloy or metallic compound was checked, and of magnetic compounds only two oxides, whose O vacancies were 0.3 and 0.9 eV too high."}, "notes": ["It is in a supercell of 80 atoms that repeats every 11.1 Å.", "In the compound the chemical potential of O is at most its element's, and wherever it is lower, the vacancy costs less by as much.", "Only the neutral defect was calculated, though in a crystal with a gap a charged one may cost less.", "An element's sites are numbered in the order in which the structure lists them.", "The values leave out spin–orbit coupling.", "The remaining notes are on the crystal's structure and ground state.", "The gap in r²SCAN is typically 20 to 30% too narrow, by our tests."], "structure": {"cell": {"a": 5.566, "b": 5.812, "c": 9.742, "beta": 124.55}, "sites": [["Ca", "2a", 0, 0, 0], ["Ca", "4e", 0.2288, 0.0549, 0.745], ["Te", "2d", 0.5, 0, 0.5], ["O", "4e", 0.1689, 0.1784, 0.4505], ["O", "4e", 0.26, 0.7258, 0.43], ["O", "4e", 0.3885, 0.0542, 0.2752]], "relaxed_in": "r²SCAN", "starting_structure": "a calculated one from the Materials Project"}, "values": {"formation_energy_with_its_atom_put_in_its_element_eV": 3.93, "the_same_with_no_atom_moved_eV": 4.76, "element_as": "O₂ molecules", "change_of_net_moment_muB": 0.0}, "ground_state": {"method": "r²SCAN", "program": "dft", "energy_above_hull_meV_per_atom": 0, "magnetic_order": "none"}, "notes_on_the_results": {"notes": ["Of the sites that DFT relaxed, the cheapest is O1.", "Relaxing moves the nearest atoms: 1 Te by 0.19 Å inwards; 1 Ca by 0.04 Å outwards.", "The crystal's gap in r²SCAN is 4.35 eV, and the vacancy leaves 2.0 electrons in it, about 1.2 eV above the valence band. Further filled levels lie up to about 0.2 eV above the valence band.", "A learned potential (PET-OMat) gave DFT its first guesses, and found no other low minimum by pushing the atoms around this vacancy. Also relaxed: O3, 0.14 eV higher (its largest move is O's 0.19 Å and its highest filled level lies about 1.2 eV above the valence band); O2, 0.18 eV higher (its largest move is Ca's 0.19 Å and its highest filled level lies about 1.4 eV above the valence band)."]}, "run_times": {"this_property": ["The learned potential PET-OMat, relaxations of a supercell with a vacancy (79 atoms, 3 defect positions): 90 s on 16 vCPUs (AMD EPYC).", "r²SCAN relaxation in a fixed cell, 4 runs (6 k-points): from 24 s to 34 s (both of those: 79 atoms, 7 steps) on 16 vCPUs (AMD EPYC), summing to 1.9 min.", "r²SCAN single point, 11 runs (79 atoms): from 16 s (6 k-points) to 41 s (16 k-points) on 16 vCPUs (AMD EPYC), summing to 5.4 min.", "r²SCAN single point, 2 runs (20 atoms): 11 s (24 k-points) and 18 s (64 k-points) on 4 vCPUs (AMD EPYC).", "Together these used 2.4 vCPU-hours.", "Its runs, timed or not, include those on the perfect crystal, but not any shared ones behind its element's energy."]}}